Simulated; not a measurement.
{"material": "amorphous Zr₅₆Hf₃₇La₇ oxynitride with 35% N", "family": "amorphous high-κ oxides", "design": {"base": "Zr", "second": "Hf", "second_percent": 37, "third": "La", "third_percent": 7, "fourth": null, "fourth_percent": 0, "nitrogen": 35}, "nominal_atomic_percent": {"Hf": 13.85, "La": 2.62, "N": 21.9, "O": 40.68, "Zr": 20.96}, "method": "One cell of this glass, which learned potentials quenched from the melt and DFT then relaxed. One cell's values scatter about the glass's. Springs kept the hot anions from pairing. So fast a quench leaves more disorder than a real glass has, and the composition may really crystallise or unmix. VASP then calculated the cells in r²SCAN+rVV10 at one k-point, without spin. A cell counts as relaxed if no force is over 0.15 eV/Å. A learned potential proposes how the ions follow a strain or a field, and directions in which it slides are pinned. That can leave one cell's modulus a fifth too high. The moduli are Voigt's averages, an upper bound. Neighbours are counted within 1.32 times the cation's usual distance to its three nearest anions, and their means are over the cations. The mean bond length averages each kind of bond's median. The formation energy is from the elements' crystals and molecules, whose runs had their own cutoff and k-meshes, with no correction. The electrons' responses are plain r²SCAN's. The spectrum is of independent electrons on a finer mesh, with the empty bands raised by HSE06's shift. Tauc's line is fitted where α is 30,000 to 200,000 per cm, and no gap is given where it ends well below the cells' lowest transitions. The index is at 633 nm, from ε∞ in a finite field, with that spectrum's dispersion.", "check_against_measurements": {"summary": "Against measurements on dense films and bulk glasses of oxides and oxynitrides, this method's mean error, and its root-mean-square error in a change, were: density 1% low and 5% (45 cases); Young's modulus 18% low and 21% (29 cases); index 1% high and 3% (34 cases); dielectric constant κ 3% low and 37% (76 cases); Tauc gap 13% low and 23% (31 cases, and 1 with no value). Over amorphous materials of all sorts, they were 1% high and 2% for 50 bond lengths, and 1% high and 13% for 53 coordination numbers. No formation energy or thermal conductivity was compared.", "properties": {"density": {"bar": "met", "least_change_taken_as_resolved": "12%"}, "Young's modulus": {"bar": "missed, with an error in a change of 21% (23% among films), against a bar of 11% and 64% for predicting no change", "least_change_taken_as_resolved": "26%"}, "refractive index": {"bar": "missed, with an error in a change of 4.1% among films, against a bar of 3.5% and 19% for predicting no change", "least_change_taken_as_resolved": "7%"}, "dielectric constant κ": {"bar": "missed, with an error in a change of 37% (45% among films), against a bar of 15% and 90% for predicting no change", "least_change_taken_as_resolved": "57%"}, "Tauc gap": {"bar": "missed, with an error in a change of 23%, against a bar of 9% and 39% for predicting no change", "least_change_taken_as_resolved": "26%"}, "mean bond length": {"bar": "missed, with an error in a change of 2.7% among films, against a bar of 2% and 22% for predicting no change", "least_change_taken_as_resolved": "4%"}, "mean coordination number": {"bar": "missed, with an error in a change of 13% (15% among films), against a bar of 10% and 69% for predicting no change", "least_change_taken_as_resolved": "17%"}}}, "known_limit": "In the comparison with measurements, five of nine films with much La or Zr had a calculated κ of 1.6 to 1.8 times the measured one, though two of LaLuO₃ had a third too little. So a rise in κ that comes from adding either may not be real.", "atoms_in_the_cell": {"Hf": 14, "La": 2, "N": 22, "O": 40, "Zr": 21}, "density_g_per_cm3": 7.343, "youngs_modulus_gpa": 153.34, "mean_coordination": 6.27, "mean_bond_length_angstrom": 2.18, "formation_energy_ev_per_atom": -2.958, "bulk_modulus_gpa": 151.58, "shear_modulus_gpa": 57.586, "failures": [], "structure_from_the_learned_potential": {"cubic_cell_side_angstrom": 10.846, "positions_angstrom": {"Hf": [[5.334, 0.279, 0.703], [9.537, 4.299, 6.847], [6.857, 3.39, 3.897], [2.731, 8.324, 2.988], [6.566, 5.463, 6.559], [3.695, 7.118, 7.54], [1.75, 4.56, 7.808], [4.396, 4.43, 9.656], [8.059, 8.933, 6.307], [0.783, 10.032, 8.817], [3.959, 0.422, 3.351], [1.444, 0.5, 1.162], [10.791, 2.531, 9.553], [8.526, 10.717, 9.881]], "La": [[1.42, 5.256, 0.768], [8.871, 6.232, 3.738]], "N": [[4.442, 2.36, 10.672], [5.134, 0.95, 7.682], [8.038, 5.4, 8.114], [6.597, 10.01, 10.375], [6.16, 10.074, 2.453], [9.484, 4.138, 10.286], [6.249, 4.933, 10.481], [6.885, 7.222, 2.812], [2.521, 1.699, 2.454], [8.072, 2.013, 2.947], [2.446, 5.913, 6.289], [0.401, 2.987, 7.466], [1.42, 9.512, 10.634], [10.823, 5.749, 7.861], [9.796, 8.014, 5.607], [4.136, 6.889, 3.269], [6.185, 1.714, 5.116], [8.841, 10.474, 4.953], [7.939, 4.336, 5.372], [8.144, 7.305, 10.679], [3.537, 10.049, 1.621], [1.652, 8.491, 7.534]], "O": [[7.997, 1.846, 10.537], [5.234, 1.673, 2.381], [9.889, 9.096, 9.412], [10.687, 5.141, 5.178], [3.298, 0.921, 5.287], [6.433, 9.631, 5.334], [3.865, 9.435, 4.311], [1.638, 1.138, 9.996], [3.823, 4.93, 0.701], [6.208, 3.294, 7.775], [0.72, 9.873, 2.357], [10.669, 1.822, 0.846], [4.255, 9.058, 6.973], [2.112, 0.395, 7.571], [9.745, 8.086, 2.606], [2.881, 5.837, 9.097], [5.204, 5.764, 8.154], [10.189, 0.69, 8.908], [8.682, 2.646, 7.817], [2.426, 3.324, 5.469], [1.553, 8.191, 4.623], [0.845, 10.626, 5.355], [10.451, 4.31, 2.363], [7.68, 10.593, 7.843], [10.837, 2.22, 4.596], [3.495, 3.252, 8.009], [0.069, 6.818, 10.835], [7.597, 4.581, 2.262], [5.446, 7.54, 0.587], [4.896, 6.743, 5.811], [5.108, 4.248, 3.012], [2.29, 7.451, 1.249], [4.086, 10.488, 9.888], [1.545, 3.769, 9.818], [2.431, 4.596, 3.011], [5.137, 4.22, 5.528], [7.31, 7.12, 5.49], [4.511, 8.069, 9.236], [6.874, 8.186, 7.941], [8.953, 10.001, 0.885]], "Zr": [[6.444, 6.954, 9.608], [9.031, 2.985, 1.48], [0.77, 3.862, 3.948], [3.668, 5.372, 4.632], [3.871, 3.111, 1.773], [9.515, 6.098, 9.534], [5.69, 8.023, 4.294], [0.627, 7.097, 6.366], [7.273, 8.651, 1.285], [7.542, 3.65, 9.408], [4.423, 2.407, 6.245], [3.329, 8.681, 10.833], [5.804, 5.808, 1.726], [5.598, 9.843, 8.389], [10.513, 8.634, 0.724], [1.217, 1.699, 6.05], [10.41, 9.452, 4.221], [3.468, 1.434, 9.104], [2.584, 9.732, 6.054], [7.277, 0.315, 3.866], [7.148, 1.559, 6.988]]}}, "structure_relaxed_by_dft": {"cubic_cell_side_angstrom": 10.845, "positions_angstrom": {"Hf": [[5.329, 0.294, 0.675], [9.533, 4.296, 6.841], [6.848, 3.413, 3.921], [2.715, 8.326, 2.98], [6.574, 5.523, 6.555], [3.704, 7.106, 7.537], [1.76, 4.543, 7.794], [4.406, 4.409, 9.644], [8.053, 8.939, 6.306], [0.771, 10.018, 8.808], [3.984, 0.417, 3.342], [1.457, 0.501, 1.171], [10.798, 2.515, 9.552], [8.525, 10.717, 9.886]], "La": [[1.417, 5.225, 0.738], [8.875, 6.226, 3.733]], "N": [[4.438, 2.336, 10.673], [5.115, 0.931, 7.668], [8.033, 5.413, 8.114], [6.593, 10.012, 10.375], [6.126, 10.07, 2.471], [9.514, 4.145, 10.277], [6.248, 4.938, 10.489], [6.886, 7.212, 2.813], [2.526, 1.703, 2.48], [8.077, 2.029, 2.97], [2.455, 5.91, 6.294], [0.393, 2.987, 7.479], [1.402, 9.506, 10.634], [10.829, 5.732, 7.849], [9.795, 8.018, 5.613], [4.143, 6.906, 3.257], [6.203, 1.723, 5.138], [8.847, 10.467, 4.952], [7.942, 4.369, 5.386], [8.159, 7.322, 10.677], [3.527, 10.05, 1.605], [1.674, 8.494, 7.54]], "O": [[8.009, 1.845, 10.542], [5.238, 1.687, 2.368], [9.884, 9.085, 9.398], [10.693, 5.177, 5.167], [3.307, 0.936, 5.269], [6.42, 9.657, 5.348], [3.838, 9.437, 4.302], [1.618, 1.092, 9.99], [3.824, 4.914, 0.686], [6.18, 3.257, 7.87], [0.748, 9.852, 2.357], [10.686, 1.831, 0.868], [4.262, 9.035, 6.957], [2.099, 0.398, 7.558], [9.729, 8.089, 2.598], [2.887, 5.804, 9.08], [5.21, 5.752, 8.148], [10.179, 0.685, 8.899], [8.675, 2.656, 7.816], [2.421, 3.334, 5.487], [1.534, 8.173, 4.609], [0.861, 10.626, 5.334], [10.442, 4.338, 2.368], [7.672, 10.582, 7.853], [10.791, 2.266, 4.636], [3.502, 3.231, 7.998], [0.079, 6.813, 10.829], [7.593, 4.573, 2.277], [5.486, 7.546, 0.589], [4.894, 6.75, 5.801], [5.093, 4.256, 3.039], [2.286, 7.435, 1.243], [4.084, 10.488, 9.88], [1.593, 3.706, 9.819], [2.419, 4.613, 3.008], [5.168, 4.229, 5.545], [7.309, 7.145, 5.464], [4.507, 8.059, 9.241], [6.859, 8.161, 7.921], [8.955, 9.999, 0.88]], "Zr": [[6.451, 6.95, 9.606], [9.026, 2.993, 1.492], [0.761, 3.885, 3.944], [3.686, 5.379, 4.626], [3.87, 3.11, 1.779], [9.526, 6.124, 9.523], [5.686, 8.053, 4.278], [0.629, 7.096, 6.365], [7.281, 8.646, 1.302], [7.559, 3.669, 9.417], [4.422, 2.414, 6.239], [3.296, 8.678, 10.818], [5.797, 5.805, 1.721], [5.587, 9.829, 8.383], [10.515, 8.622, 0.723], [1.199, 1.701, 6.039], [10.425, 9.438, 4.214], [3.44, 1.428, 9.105], [2.602, 9.751, 6.063], [7.288, 0.332, 3.882], [7.123, 1.552, 7.031]]}}, "run_times": ["melt and quench on the learned potential PET-MAD-S 1.6 (with VASP's single points, to correct its pressure), 6 runs (96 to 99 atoms): 3,620 to 8,509 s each on 4 vCPUs (AMD EPYC, Intel Xeon).", "r²SCAN+rVV10 relaxation in VASP, 6 runs (96 to 99 atoms): 301 to 4,783 s each on 16 vCPUs (AMD EPYC, Intel Xeon).", "r²SCAN response to a field in VASP, 4 runs (96 to 99 atoms): 1,646 to 3,943 s each on 16 vCPUs (AMD EPYC, Intel Xeon).", "r²SCAN+rVV10 force constants in VASP, 4 runs (96 to 99 atoms): 591 to 990 s each on 16 vCPUs (AMD EPYC, Intel Xeon).", "r²SCAN+rVV10 elastic constants in VASP, 6 runs (96 to 99 atoms): 1,003 to 2,867 s each on 16 vCPUs (AMD EPYC, Intel Xeon).", "HSE06 levels in VASP, 4 runs (96 to 99 atoms): 222 to 506 s each on 16 vCPUs (AMD EPYC, Intel Xeon).", "r²SCAN optical spectrum in VASP, 4 runs (96 to 99 atoms): 1,164 to 1,830 s each on 16 vCPUs (AMD EPYC, Intel Xeon)."]}